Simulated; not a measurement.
{"fragment": "Ni(CH3N(CH3)CH2CHN(CH3)CH3)Cl2", "formula": "NiC6H15N2Cl2", "face": "Ni(111)", "about": "Part of a network of reactions for the thermal atomic layer deposition of Ni on itself. The slab was cut from the crystal at rev-vdW-DF2's lattice (a = 3.497 Å), and is 6.1 Å thick, with its lowest 50% of atoms held. It's a magnet in rev-vdW-DF2, with up to 0.7 μB on an atom, and the learned potentials that proposed its structures take no spin. In rev-vdW-DF2's tests of this slab with Cl, CO and an adatom, a finer k-mesh than the energies' moved an energy of adsorption by up to 0.01 eV (0.8%), a wider cell (where the site was the same) by 0.007 eV (0.4%), and more held layers by 0.01 eV (0.6%), where the percentages are of those energies' mean size. r²SCAN+rVV10 makes the clean slab a stronger magnet than rev-vdW-DF2 does (0.81 μB an atom against 0.65), and can stand apart on it: counted from CH₄ and H₂, it puts a C atom 0.48 eV higher, against at most 0.13 on the pure metals without spin.", "method": "Plane-wave PAW DFT. rev-vdW-DF2 made the structures and vibrations, from starts that learned potentials proposed, and r²SCAN+rVV10, optB88-vdW and RPBE are single points on those structures. optB88-vdW is close kin to rev-vdW-DF2, so their agreement shows little, and RPBE has no dispersion, so it binds large fragments too weakly. A star marks what is adsorbed. Each fragment is alone in its cell on a clean face, where a film that grows is crowded and rough. Energies are electronic, with no zero-point energy unless they say so. The slab is Ni100, with its lowest 50 atoms held, in a cell of 1.32 nm² by 25 Å, with a dipole correction. Its k-mesh is 2×2 shifted for structures and 2×2 shifted for energies, which are extrapolated from a Gaussian smearing of 0.2 eV. Each energy had a search for lower electronic states. rev-vdW-DF2's also tested for a magnet, and the other methods have spin only where it found one. Free molecules and solids were relaxed in rev-vdW-DF2 too, in cells and meshes of their own, and each method has one cutoff for them and the slab. Atoms count as bonded within 1.22 times the sum of their covalent radii plus 0.1 Å, and hollows of different stacking aren't told apart. Wavenumbers are with the slab held still, so by the reduced mass the stretch of a bond to one of its atoms is too low, by up to about half where that atom is much the lighter.", "search": "The learned potential PET-MAD relaxed 112 starts, which were made by docking it at random sites. It then tried 96 changes to the lowest. Another learned potential relaxed 144 more starts. DFT relaxed 5 of the proposed structures. Its state came from none of those searches' starts, but from a second search or a saddle's descent.", "known_errors": ["Against 9 binding energies of H, O and small molecules on Ru, Rh and Ir, derived from measurements, the mean absolute error was 0.33 eV (29% of the mean size) in rev-vdW-DF2, 0.49 (43%) in r²SCAN+rVV10, 0.33 (29%) in optB88-vdW and 0.29 (25%) in RPBE. In rev-vdW-DF2, all of them were too strong. RPBE's error is mostly that of NH₃ and two alkanes, which it binds too weakly or not at all. In rev-vdW-DF2, 7 differences between them of over 0.2 eV (0.61 on average) were 25% off, and 100% had the right sign. So rev-vdW-DF2 missed our pass mark (0.2 eV and 25%, with differences under 50% off and 85% right in sign). Trends between faces are barely tested. No measured case had a halogen, a precursor or a large ligand, or was on Mo or a compound.", "In all 26 whole reactions that were checked against tabulated enthalpies (of metal halides, carbonyls and RuO₄), all four methods put the way from the gaseous precursor to the film too far uphill, by a mean 1.6 to 1.9 eV a molecule (47% to 57% of the mean size). Their spread doesn't show this error, and how it's shared among the steps is unknown.", "A random 75 early fragments were searched again, about three times as hard and from another seed. In rev-vdW-DF2 that found a state over 0.1 eV lower (3% of a mean formation energy) in 6 of them, by at most 0.8 eV. The larger ones among them had had about 50 to 65 starts on PET-MAD, where later ones have 112."], "first_starts_that_became_something_else_on_PET-MAD": {"Ni(CH3N(CH3)CH2CHN(CH3)CH3)Cl* + Cl*": 26, "Ni(CH3N(CH3)CH2CHN(CH3)CH3)* + 2 Cl*": 20, "Ni(CH3N(CH3)CH2CN(CH3)CH3)Cl* + Cl* + H*": 3}, "formation_energy_eV": {"reaction": "Ni(solid) + 6 CH4(g) + 2 NH3(g) + 2 HCl(g) → Ni(CH3N(CH3)CH2CHN(CH3)CH3)Cl2* + 8.5 H2(g)", "rev-vdW-DF2": 2.65, "r²SCAN+rVV10": 2.58, "optB88-vdW": 2.36, "RPBE": 7.0, "range": "4.64 eV, 127% of their mean size (0.29 eV without RPBE)", "signs": "agree"}, "in_rev-vdW-DF2": {"bonded": "Ni to 3 Ni; N to 1 Ni; C to 1 Ni; Cl to 2 Ni; Cl to 1 Ni", "bonds_to_the_slab_Å": {"Ni1–Ni(s)": [2.33, 2.38, 2.52], "N6–Ni(s)": [2.03], "C11–Ni(s)": [1.97], "Cl25–Ni(s)": [2.31, 2.36], "Cl26–Ni(s)": [2.27]}, "own_bonds_Å": {"C2–N6": 1.48, "N6–C7": 1.48, "N6–C11": 1.5, "C11–C13": 1.53, "Ni1–N16": 2.08, "C13–N16": 1.49, "N16–C17": 1.48, "N16–C21": 1.48, "Ni1–Cl25": 2.36, "Ni1–Cl26": 2.25}, "bader_charge_e": -0.53, "bader_charges_e": {"Ni1": 0.48, "C2": 0.28, "N6": -0.91, "C7": 0.28, "C11": 0.13, "C13": 0.3, "N16": -0.93, "C17": 0.29, "C21": 0.29, "Cl25": -0.51, "Cl26": -0.52}, "work_function_eV": {"clean": 5.34, "with_it": 3.92}, "d_band_centre_of_the_bonded_atoms_when_clean_eV": -1.46, "moment_of_the_cell_μB": {"clean": 64.57, "with_it": 64.12}, "largest_move_of_a_slab_atom_Å": 0.23, "wavenumbers_cm-1": "49 61 72 82 91 107 123 140 158 167 186 194 200 210 214 235 244 252 276 287 304 318 324 347 432 441 470 493 504 566 773 837 887 928 963 987 1002 1037 1059 1070 1082 1113 1139 1153 1176 1208 1222 1282 1317 1359 1375 1384 1400 1407 1410 1419 1424 1430 1436 1438 1442 1450 1455 2791 2880 2886 2890 2893 2925 2960 2965 2975 2998 3002 3004 3015 3035 3046", "poses_and_their_eV_above_it_on_the_structures_mesh": [["Ni to 3 Ni; N to 1 Ni; C to 1 Ni; Cl to 2 Ni; Cl to 1 Ni", 0.0], ["Ni to 3 Ni; C to 1 Ni; Cl to 1 Ni (×2)", 0.3], ["Ni to 3 Ni; C to 1 Ni; Cl to 2 Ni (×2)", 0.3], ["Ni to 3 Ni; C to 1 Ni; N to 1 Ni; Cl to 2 Ni; Cl to 1 Ni", 0.42]], "structure_Å": "Ni1 0.00 0.00 1.89; C2 -5.24 0.07 2.78; H3 -5.05 0.08 3.87; H4 -6.32 0.20 2.61; H5 -4.72 0.91 2.30; N6 -4.82 -1.21 2.18; C7 -5.50 -2.31 2.91; H8 -6.59 -2.17 2.84; H9 -5.19 -2.31 3.97; H10 -5.24 -3.28 2.45; C11 -3.34 -1.43 2.10; H12 -3.20 -2.52 2.25; C13 -2.60 -0.68 3.21; H14 -3.07 -0.97 4.17; H15 -2.71 0.41 3.10; N16 -1.15 -0.95 3.35; C17 -0.87 -2.40 3.43; H18 -1.46 -2.86 4.24; H19 0.20 -2.55 3.62; H20 -1.10 -2.88 2.47; C21 -0.70 -0.32 4.61; H22 -0.92 0.76 4.58; H23 0.38 -0.46 4.73; H24 -1.22 -0.77 5.48; Cl25 -0.99 2.13 2.01; Cl26 2.05 -0.77 2.37; Ni(s) -0.28 -1.26 -0.05; Ni(s) -1.49 0.91 0.06; Ni(s) 1.02 0.94 -0.05; Ni(s) -5.19 -1.21 0.18; Ni(s) -2.75 -1.21 0.23; Ni(s) -0.22 3.10 0.07; Ni(s) 2.22 -1.21 0.15"}, "doubts": ["Some of these results are doubtful; see the notes after them."], "notes_on_the_results": {"doubts": ["In DFT 1 of its 5 starts didn't stay whole, and the lowest of those became Ni(CH3N(CH3)CH2CHN(CH3)CH3)Cl* + Cl*, so this minimum may be a high and short-lived one, whose energy is no guide to how strongly the face binds it."]}, "run_times": ["a search for a fragment's poses with the learned potential PET-MAD (126 atoms): 1,430 s on 16 vCPUs (AMD EPYC).", "relaxations with a learned potential, and not DFT (126 atoms): 28 s on one shared H100.", "rev-vdW-DF2 relaxation of a slab, 6 runs (100 to 126 atoms): 472 to 2,211 s each on 16 vCPUs (AMD EPYC, Intel Xeon).", "rev-vdW-DF2 single point on a slab, with a search for lower electronic states, 3 runs (100 to 126 atoms): 339 to 810 s each on 16 vCPUs (AMD EPYC, Intel Xeon).", "r²SCAN+rVV10 single point on a slab, with a search for lower electronic states, 2 runs (100 to 126 atoms): 732 to 1,262 s each on 16 vCPUs (AMD EPYC, Intel Xeon).", "optB88-vdW single point on a slab, with a search for lower electronic states, 2 runs (100 to 126 atoms): 439 to 526 s each on 16 vCPUs (AMD EPYC, Intel Xeon).", "RPBE single point on a slab, with a search for lower electronic states, 2 runs (100 to 126 atoms): 233 to 389 s each on 16 vCPUs (AMD EPYC, Intel Xeon).", "rev-vdW-DF2 force constants of an adsorbate by finite differences in the DFT code, 5 runs (126 atoms): 1,421 to 2,789 s each on 16 vCPUs (AMD EPYC, Intel Xeon)."]}